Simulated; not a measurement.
{"formula": "ScPd4Au3", "space_group": "I4/mmm", "property": "plasma frequency and Fermi velocity", "method": {"name": "r²SCAN", "program": "The DFT code and BoltzTraP2 26.3.1", "known_error": "In our tests on 28 metals, its plasma frequencies missed the measured ones by 13% in the median and were mostly too high, most of all in the magnets Fe and FeSn, at 1.7 and 2.6 times the measured."}, "notes": ["BoltzTraP2 interpolated the bands from 387 irreducible k-points. The sums over the Fermi surface are at 300 K, without spin–orbit coupling. The plasma frequency is Drude's, unscreened. All electrons are taken to have one mean free path λ, which isn't calculated. Correlations that make electrons heavier are left out."], "values": {"plasma_frequency_eV": 3.63, "rms_fermi_velocity_1e5_m_per_s": 5.69, "resistivity_times_mean_free_path_1e-16_ohm_m2": 25.0, "lowest_plasma_frequency_eV": 3.52, "highest_plasma_frequency_eV": 3.84, "resistivity_times_mean_free_path_along_best_axis_1e-16_ohm_m2": 24.8, "resistivity_times_mean_free_path_along_worst_axis_1e-16_ohm_m2": 25.3}, "structure": {"cell": {"a": 4.131, "c": 15.26}, "sites": [["Sc", "2a", 0, 0, 0], ["Pd", "8g", 0, 0.5, 0.1228], ["Au", "2b", 0, 0, 0.5], ["Au", "4e", 0, 0, 0.2521]], "relaxed_in": "r²SCAN", "starting_structure": "a calculated one from the Alexandria database"}, "ground_state": {"method": "r²SCAN", "program": "dft", "energy_above_hull_meV_per_atom": 9, "magnetic_order": "none"}, "notes_on_the_results": {"notes": ["The plasma frequency is 3.52 eV in the ab plane and 3.84 along c, with a root mean square of 3.63. On their own k-mesh, these sums have 0.25 states per eV and atom at the Fermi level.", "The resistivity times λ is 24.8 × 10⁻¹⁶ Ω m² in the ab plane and 25.3 along c, with a harmonic mean of 25.0."]}, "run_times": {"this_property": ["r²SCAN single point with band energies, 2 runs (8 atoms, 400 k-points): 14 s (bands at 65 k-points) and 25 s (bands at 161 k-points) on 4 vCPUs (AMD EPYC).", "r²SCAN single point with band energies, 3 runs (8 atoms, 400 k-points): from 13 s to 15 s (both of those: bands at 320 k-points) on 16 vCPUs (AMD EPYC), summing to 41 s.", "BoltzTraP2, band interpolation and Boltzmann transport, 3 runs (8 atoms, 5 bands): from 7 s (65 irreducible k-points) to 12 s (387 irreducible k-points) on 4 vCPUs (AMD EPYC), summing to 27 s.", "Together these used 15 vCPU-minutes."]}}